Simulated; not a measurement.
{"formula": "MgMoN2", "space_group": "P6_3/mmc", "property": "point defect", "of": {"defect": "O on N's site"}, "method": {"name": "HSE06 supercell at one k-point, with the atoms held where r²SCAN left them after a search in PBEsol, and corrected for its size", "program": "VASP 6.6.1, with our DFT code for the band gap and the permittivities, and pydefect 0.10.1 for the correction", "known_error": "Twenty donors' levels were 0.13 eV from measured ones on average, but the eight deeper than 0.1 eV were 0.3 off and the worst 1.2."}, "notes": ["Charges from +1 to −1 were calculated, in a supercell of 96 atoms whose images lie 10.1 Å apart. There, at one mean-value k-point, away from Γ, VASP relaxed nine defect structures with PBEsol, and then, with r²SCAN, the best at each charge that the defect held. A relaxation stops, often at its first step in the second functional, once it is predicted to gain under 4 meV more in the first or 8 meV in the second, and that gain is counted. One that runs out of steps may have up to 50 meV left. The size correction (after Kumagai and Oba) uses a static permittivity of 11.0 to 17.3 by axis.", "Only the nearest neighbours are listed, so longer bonds may be left out."], "values": {"host_band_gap_eV": 1.24, "stable_charges": [1, 0], "further_charges_may_be_stable": true, "transition_levels": [{"charges": "+1/0", "above_valence_band_eV": 0.94, "below_conduction_band_eV": 0.3}]}, "structure": {"cell": {"a": 2.909, "c": 10.527}, "sites": [["Mg", "2a", 0, 0, 0], ["Mo", "2c", "1/3", "2/3", 0.25], ["N", "4f", "1/3", "2/3", 0.6275]], "relaxed_in": "r²SCAN", "starting_structure": "a measured one from the Crystallography Open Database"}, "ground_state": {"method": "r²SCAN", "program": "our DFT code", "energy_above_hull_meV_per_atom": 0, "magnetic_order": "none"}, "notes_on_the_results": {"notes": ["VASP then ran HSE06 on four of the defect's structures and on the perfect cell, with the atoms held. Those are the states that were stable in r²SCAN or might become so, and the hybrid hasn't tested any other charge. The valence-band top is the perfect cell's highest level, moved by r²SCAN's step from its k-point to the true top, and the gap of 1.2 eV is HSE06's by our DFT code.", "As the Fermi level rises through the gap, the defect's charge goes from +1 to 0. (+1/0) lies 0.94 eV above the valence-band top and 0.30 eV below the conduction-band bottom. No negative state was found to be stable in the gap (but no starting structure put a second electron into the first one's distortion).", "Counting from the valence-band top, the study from r²SCAN's energies, in the same gap, has (+1/0) at 0.89 eV. That study's energy at a charge of 0 isn't plain r²SCAN's, whose self-interaction tends to spread a carrier. The trapped electron's energy is taken from its orbital, as calculated in the same structure without that carrier. Not all of that study's levels are settled.", "At a charge of +1, it has 3 Mg at 2.15 Å, 3 Mo at 2.18 Å and 1 N at 2.63 Å, where N had 3 Mo at 2.12 Å, 3 Mg at 2.15 Å and 1 N at 2.58 Å. At a charge of 0, with one unpaired electron and 58% of the atoms' spin on one Mo, it has 3 Mg at 2.00 to 2.10 Å, 3 Mo at 2.19 to 2.44 Å and 1 N at 2.74 Å, where N had 3 Mo at 2.12 Å, 3 Mg at 2.15 Å and 1 N at 2.58 Å.", "With self-interaction taken out, the study in r²SCAN traps an electron 0.35 eV from the conduction-band bottom, at a charge of 0. Methods can differ by half an eV or more on such a carrier, even on one structure.", "The remaining notes are on the crystal's structure and ground state.", "At its size, the gap in r²SCAN is typically 20 to 40% too narrow, by our tests, and can be under half the real one."]}, "run_times": {"this_property": ["Our DFT code, r²SCAN single point (8 atoms, 192 k-points): 4 s on 4 vCPUs (AMD EPYC).", "Our DFT code, HSE06 single point with band energies (8 atoms, 243 k-points, bands at 1 k-point): 13 s on 16 vCPUs (AMD EPYC).", "Our DFT code, HSE06 single point (8 atoms, 243 k-points): 11 s on 16 vCPUs (AMD EPYC).", "Our DFT code, r²SCAN single point with band energies (8 atoms, 300 k-points, bands at 4 k-points): 5 s on 4 vCPUs (AMD EPYC).", "Our DFT code, r²SCAN DFPT Γ-point phonons, permittivity and Born charges with their ground state (8 atoms, 243 k-points, 243-point k-mesh for the density and further k-points of its own for the field's response): 12 s on 16 vCPUs (AMD EPYC).", "pydefect, finite-size charge corrections, 14 runs: 2 to 3 s each on 4 vCPUs, summing to 35 s.", "Its runs, timed or not, include those on the perfect crystal, and the semilocal search for the defect's structures."]}}